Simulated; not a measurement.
{"formula": "Hf2Cu3Au", "space_group": "P4mm", "property": "plasma frequency and Fermi velocity", "method": {"name": "r²SCAN", "program": "The DFT code and BoltzTraP2 26.3.1", "known_error": "In our tests on 28 metals, its plasma frequencies missed the measured ones by 13% in the median and were mostly too high, most of all in the magnets Fe and FeSn, at 1.7 and 2.6 times the measured."}, "notes": ["BoltzTraP2 interpolated the bands from 216 irreducible k-points. The sums over the Fermi surface are at 300 K, without spin–orbit coupling. The plasma frequency is Drude's, unscreened. All electrons are taken to have one mean free path λ, which isn't calculated. Correlations that make electrons heavier are left out.", "These are the figures of the magnetic order that is given, and can change much with that order."], "caution": "The crystal's structure or ground state is in some doubt; see the notes after the results.", "structure": {"cell": {"a": 3.343, "c": 8.487}, "sites": [["Hf", "1a", 0, 0, 0], ["Hf", "1b", 0.5, 0.5, 0.4847], ["Cu", "1a", 0, 0, 0.3152], ["Cu", "1a", 0, 0, 0.6529], ["Cu", "1b", 0.5, 0.5, 0.1719], ["Au", "1b", 0.5, 0.5, 0.8148]], "relaxed_in": "r²SCAN", "starting_structure": "a calculated one from the Open Quantum Materials Database"}, "values": {"plasma_frequency_eV": 3.27, "rms_fermi_velocity_1e5_m_per_s": 4.61, "resistivity_times_mean_free_path_1e-16_ohm_m2": 22.3, "lowest_plasma_frequency_eV": 2.61, "highest_plasma_frequency_eV": 3.55, "resistivity_times_mean_free_path_along_best_axis_1e-16_ohm_m2": 19.0, "resistivity_times_mean_free_path_along_worst_axis_1e-16_ohm_m2": 34.2, "spin_polarisation_of_current_percent": -8}, "ground_state": {"method": "r²SCAN", "program": "dft", "energy_above_hull_meV_per_atom": 74, "magnetic_order": "ferromagnetic", "kind_of_order_is_decided_in_this_method": false}, "notes_on_the_results": {"notes": ["The plasma frequency is 3.55 eV in the ab plane and 2.61 along c, with a root mean square of 3.27.", "The resistivity times λ is 19.0 × 10⁻¹⁶ Ω m² in the ab plane and 34.2 along c, with a harmonic mean of 22.3.", "The mean plasma frequency is 2.21 eV for the majority spin and 2.41 eV for the minority spin, which add in squares. In these sums the two spins have 0.16 and 0.15 states per eV and atom, with root-mean-square velocities of 4.33 and 4.89 × 10⁵ m/s. With one relaxation time, the current's spin polarisation is 8%, in favour of the minority spin.", "The remaining notes are on the crystal's structure and ground state.", "The magnetic order is undecided, since a rougher run with opposed spins, which are slight within the atomic spheres, ended near or below parallel spins and wasn't followed up. DFT often gives a metal weak moments that the real one lacks, so this one's may not be real."]}, "run_times": {"this_property": ["r²SCAN single point with band energies (6 atoms, 968 k-points, bands at 90 k-points, spin-polarised): 44 s on 4 vCPUs (AMD EPYC).", "r²SCAN single point with band energies, 2 runs (6 atoms, 968 k-points, spin-polarised): 20 s (bands at 320 k-points) and 28 s (bands at 216 k-points) on 16 vCPUs (AMD EPYC).", "BoltzTraP2, band interpolation and Boltzmann transport, 2 runs (6 atoms, 8 bands): 7 s (216 irreducible k-points) and 8 s (90 irreducible k-points) on 4 vCPUs (AMD EPYC).", "Together these used 17 vCPU-minutes."]}}